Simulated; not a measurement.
{"material": "amorphous SiO₂/largely crystalline HfO₂ with an oxide layer of 50% Al and 50% Ca", "family": "dipole layers between amorphous silica and largely crystalline hafnia", "design": {"dopant": "Ca", "codopant": "Al", "share": 50}, "added_cations_1e14_per_cm2": {"Al": 3.63, "Ca": 3.63}, "method": "Learned potentials made this structure. NEP89 quenched the two films, and PET-MAD relaxed them, and then, with every mass set to 25 u, melted the middle of the stack at 5000 K, held it at 3200 K for 4.5 ps, cooled it to 1400 K in 9 ps and then to 100 K, and relaxed it. r²SCAN at 500 eV (PAW, Γ point, dipole correction) then relaxed it for up to 12 steps, towards 0.12 eV/Å. Atoms tagged 0 stayed where the potentials put them, and those tagged 2 moved as one body. The undoped stacks' and crystalline oxides' values were calculated beforehand in the DFT code, with the same PAW files. A threshold shift is the vacuum step of a blank, which is the same stack with a layer of HfO₂, less this stack's.", "check_against_measurements": "This method missed its check: for six elements, differences between mean shifts were 0.32 V off, where 0.25 was allowed and predicting no change gives 0.44. That supports a large change's direction, and not its size. The other quantities are unchecked. Measured with Al alone, in other stacks: +40 mV for each 10¹⁴/cm² (Suarez-Segovia et al., IEEE Electron Device Letters), and +0.12 V for 0.56 nm of its oxide (Zheng et al., IEEE Transactions on Electron Devices, 2022). No measured shift was compared for Ca.", "limits": "There is no silicon channel, gate metal or fixed charge, and the layer was put at the interface by hand. The potentials have no explicit long-range electrostatics. PET-MAD's energies favour large dipoles more than r²SCAN's do, so it probably exaggerates differences between layers. The slab's free faces can set its gap. The melt's height is fixed by an assumed volume for each oxide, which the added thickness mostly repeats.", "note": "This is one small glass. Its step scatters from glass to glass by 0.6 to 1.2 V, depending on the layer, so only the mean of many is a prediction. A state's shares are as the DFT code divides it among the atoms, and another division would give other shares.", "zero_of_the_shifts": "The blank only adds HfO₂ to HfO₂, which should shift nothing, yet its vacuum step lies 0.26 ± 0.05 V from that of the stack with no layer, for an unknown cause. So the zero of these shifts is unsure by about that much, and those from the blank were mostly more negative than the measured ones.", "threshold_shift_of_all_cells_V": {"mean": -0.407, "standard_error": 0.08, "cells": 128, "mean_from_the_stack_with_no_layer": -0.143}, "r2SCAN": {"vacuum_step_hafnia_less_silica_eV": -0.061, "slab_gap_eV": 3.435, "highest_filled_state_shares": {"O": 0.93, "Si": 0.01, "Hf": 0.03, "Ca": 0.02, "Al": 0.01}, "lowest_empty_state_shares": {"O": 0.63, "Si": 0.31, "Hf": 0.01, "Ca": 0.04, "Al": 0.02}, "threshold_shift_V": -1.4, "largest_force_left_eV_per_angstrom": 0.068, "dopants": {"Al": {"effective_coordination_number": 3.67, "oxygen_bond_angstrom": 1.751, "share_of_its_oxygens_on_Si": 0.42, "share_of_its_oxygens_on_Hf": 0.42}, "Ca": {"effective_coordination_number": 3.55, "oxygen_bond_angstrom": 2.254, "share_of_its_oxygens_on_Si": 0.62, "share_of_its_oxygens_on_Hf": 0.31}}, "Si_O_Si_bridges": 41, "oxygens_on_one_Si": 13, "O_O_bonds": 0}, "structure_from_the_learned_potentials": {"cell_angstrom": [10.5, 10.5, 29.0], "elements": "O Si O O O O O O O O O O O Si Si Si O O Si Si O O O O Si Si O Si Si O Si O Si O O O O Si O Si Si O O O Si O O O O O Si O O O O O O O Si O Si O Si O O Si Si Si Si O O O Hf O O Hf Hf O O O O O O O O O O O O Hf O O O Hf O Hf O O O O O O Hf O Hf O O Hf Hf Hf O O Hf O O O Hf Hf O O O O Hf O Hf Hf O Hf O Hf O Hf O O Hf Hf O O O Hf O O O Hf O O O O O Ca Al Al O O Ca O Al Ca O O Al Ca", "tags": "011001110001000011001101111100011001001110000010100101100001111000110011111211222221112122211112112122211122112122221122112121221122211222111212111111111111111111", "positions_angstrom": [[9.02, 7.674, 6.323], [8.093, 8.171, 12.418], [2.432, 4.564, 9.725], [6.569, 7.898, 8.933], [5.704, 0.952, 7.974], [0.471, 9.783, 12.8], [6.893, 7.032, 12.698], [2.723, 1.93, 9.437], [7.184, 9.766, 6.385], [5.627, 4.313, 5.757], [6.888, 3.154, 7.641], [1.124, 2.933, 11.321], [9.786, 10.264, 6.282], [10.114, 6.482, 6.661], [3.222, 9.884, 6.603], [6.782, 3.162, 6.013], [9.39, 7.775, 13.281], [0.004, 4.888, 12.781], [4.653, 4.762, 7.022], [9.652, 3.538, 6.297], [5.505, 6.241, 10.632], [1.669, 6.753, 11.192], [3.261, 10.345, 8.155], [5.817, 2.693, 10.038], [5.377, 7.213, 11.965], [2.015, 6.086, 9.869], [1.926, 10.435, 10.75], [9.321, 5.319, 16.506], [9.175, 4.836, 8.919], [6.327, 1.685, 5.523], [5.993, 0.391, 6.45], [7.006, 10.229, 10.189], [1.902, 10.491, 12.44], [0.166, 2.249, 6.156], [3.303, 5.57, 6.598], [7.289, 2.524, 16.02], [5.41, 5.811, 7.988], [2.508, 6.942, 7.015], [3.18, 9.65, 12.892], [5.343, 2.606, 11.612], [7.692, 8.89, 9.577], [2.224, 7.022, 8.607], [3.272, 8.268, 6.522], [9.987, 6.098, 8.253], [8.67, 9.215, 6.813], [1.891, 0.118, 5.982], [8.408, 8.099, 10.818], [4.352, 3.371, 7.859], [5.489, 0.973, 12.039], [10.084, 5.055, 5.85], [0.534, 0.724, 6.685], [9.093, 2.82, 12.488], [1.067, 7.062, 6.303], [1.95, 1.293, 13.445], [6.101, 3.406, 12.742], [8.748, 9.251, 8.435], [8.274, 3.358, 5.441], [9.363, 3.619, 7.88], [5.638, 2.512, 8.448], [3.752, 3.082, 11.561], [6.251, 10.111, 11.627], [1.547, 7.882, 14.218], [10.23, 3.684, 11.771], [4.597, 10.316, 5.883], [0.81, 0.624, 8.314], [6.348, 6.304, 9.188], [2.506, 3.081, 10.518], [0.119, 8.696, 13.951], [2.168, 0.381, 9.204], [7.698, 5.417, 9.183], [5.327, 8.772, 11.496], [9.749, 4.405, 10.342], [0.454, 7.6, 18.053], [10.39, 6.532, 16.412], [7.213, 8.823, 19.855], [1.992, 0.745, 23.126], [1.987, 10.26, 19.414], [7.222, 6.083, 19.83], [3.741, 7.144, 23.558], [3.741, 9.951, 23.498], [7.24, 9.953, 23.506], [7.243, 1.894, 23.556], [3.742, 4.702, 23.504], [5.448, 1.061, 17.72], [7.379, 3.539, 19.679], [3.727, 6.102, 19.806], [8.982, 4.748, 21.55], [2.019, 1.059, 17.835], [8.991, 7.47, 21.742], [8.991, 0.748, 23.128], [5.49, 9.996, 21.545], [5.409, 6.398, 17.971], [0.128, 6.157, 19.427], [5.49, 10.28, 19.413], [9.91, 9.359, 15.234], [1.992, 5.996, 23.13], [9.689, 4.028, 17.523], [2.136, 6.374, 17.902], [8.981, 9.997, 21.544], [0.268, 0.888, 19.621], [7.24, 4.704, 23.512], [5.491, 4.748, 21.549], [5.493, 0.747, 23.13], [2.066, 8.855, 17.918], [5.458, 4.927, 19.443], [3.775, 8.837, 19.902], [3.742, 1.892, 23.556], [0.242, 3.333, 22.03], [0.375, 2.301, 18.02], [1.982, 4.938, 19.412], [1.989, 4.744, 21.548], [9.018, 1.318, 17.879], [3.744, 8.582, 22.027], [1.992, 2.218, 21.739], [5.492, 7.469, 21.745], [1.989, 9.993, 21.543], [3.725, 7.524, 18.366], [8.969, 4.897, 19.44], [0.24, 9.952, 23.496], [0.243, 7.144, 23.556], [2.064, 3.603, 17.936], [0.224, 8.858, 19.818], [0.242, 8.581, 22.026], [3.768, 0.877, 19.617], [7.242, 3.338, 22.033], [9.024, 10.321, 19.396], [7.243, 7.146, 23.559], [3.742, 3.333, 22.03], [0.202, 3.597, 19.864], [7.085, 2.253, 17.945], [0.244, 1.893, 23.555], [8.99, 5.998, 23.133], [5.494, 2.22, 21.744], [8.326, 5.931, 17.685], [7.119, 7.462, 18.311], [5.493, 5.997, 23.134], [8.992, 2.221, 21.742], [0.241, 4.702, 23.501], [7.226, 7.823, 16.198], [3.727, 2.301, 18.057], [3.724, 3.58, 19.885], [1.992, 7.467, 21.741], [3.594, 2.058, 15.854], [7.241, 8.587, 22.03], [8.984, 8.9, 17.807], [7.414, 9.639, 12.712], [4.12, 6.954, 12.961], [8.785, 4.772, 15.123], [7.216, 0.819, 19.567], [7.891, 4.798, 13.131], [3.344, 8.326, 13.948], [8.395, 9.197, 16.094], [0.58, 2.123, 15.891], [6.974, 10.22, 15.641], [1.781, 5.893, 13.187], [5.433, 8.897, 17.845], [2.068, 1.708, 15.145], [9.171, 2.462, 14.837], [5.406, 3.59, 17.944], [4.326, 8.584, 15.325], [5.827, 8.931, 16.066], [5.654, 1.593, 14.981]]}, "structure_after_r2SCAN": {"cell_angstrom": [10.5, 10.5, 29.0], "elements": "O Si O O O O O O O O O O O Si Si Si O O Si Si O O O O Si Si O Si Si O Si O Si O O O O Si O Si Si O O O Si O O O O O Si O O O O O O O Si O Si O Si O O Si Si Si Si O O O Hf O O Hf Hf O O O O O O O O O O O O Hf O O O Hf O Hf O O O O O O Hf O Hf O O Hf Hf Hf O O Hf O O O Hf Hf O O O O Hf O Hf Hf O Hf O Hf O Hf O O Hf Hf O O O Hf O O O Hf O O O O O Ca Al Al O O Ca O Al Ca O O Al Ca", "tags": "011001110001000011001101111100011001001110000010100101100001111000110011111211222221112122211112112122211122112122221122112121221122211222111212111111111111111111", "positions_angstrom": [[9.02, 7.674, 6.323], [8.117, 8.078, 12.36], [2.502, 4.54, 9.652], [6.569, 7.898, 8.933], [5.704, 0.952, 7.974], [0.503, 9.623, 12.674], [6.928, 6.937, 12.623], [2.786, 1.891, 9.432], [7.184, 9.766, 6.385], [5.627, 4.313, 5.757], [6.888, 3.154, 7.641], [1.132, 2.88, 11.186], [9.786, 10.264, 6.282], [10.114, 6.482, 6.661], [3.222, 9.884, 6.603], [6.782, 3.162, 6.013], [9.421, 7.635, 13.176], [0.084, 4.758, 12.746], [4.653, 4.762, 7.022], [9.652, 3.538, 6.297], [5.504, 6.168, 10.597], [1.874, 6.617, 11.294], [3.261, 10.345, 8.155], [5.827, 2.656, 10.036], [5.405, 7.119, 11.935], [2.142, 6.073, 9.898], [1.922, 10.325, 10.673], [9.47, 4.947, 16.19], [9.175, 4.836, 8.919], [6.327, 1.685, 5.523], [5.993, 0.391, 6.45], [7.005, 10.203, 10.173], [1.921, 10.352, 12.327], [0.166, 2.249, 6.156], [3.303, 5.57, 6.598], [7.362, 2.219, 15.727], [5.41, 5.811, 7.988], [2.508, 6.942, 7.015], [3.202, 9.528, 12.776], [5.327, 2.524, 11.593], [7.702, 8.872, 9.569], [2.224, 7.022, 8.607], [3.272, 8.268, 6.522], [9.987, 6.098, 8.253], [8.67, 9.215, 6.813], [1.891, 0.118, 5.982], [8.44, 8.054, 10.766], [4.352, 3.371, 7.859], [5.462, 0.879, 12.001], [10.084, 5.055, 5.85], [0.534, 0.724, 6.685], [9.098, 2.713, 12.288], [1.067, 7.062, 6.303], [1.97, 1.203, 13.223], [6.09, 3.265, 12.75], [8.748, 9.251, 8.435], [8.274, 3.358, 5.441], [9.363, 3.619, 7.88], [5.638, 2.512, 8.448], [3.762, 3.059, 11.54], [6.253, 10.027, 11.598], [1.618, 7.714, 14.075], [10.26, 3.62, 11.688], [4.597, 10.316, 5.883], [0.81, 0.624, 8.314], [6.348, 6.304, 9.188], [2.54, 3.075, 10.469], [0.199, 8.507, 13.806], [2.168, 0.381, 9.204], [7.698, 5.417, 9.183], [5.347, 8.68, 11.469], [9.77, 4.436, 10.326], [0.562, 7.186, 17.696], [10.608, 6.083, 15.982], [7.324, 8.422, 19.512], [2.1, 0.315, 22.759], [2.082, 9.847, 19.043], [7.321, 5.686, 19.456], [3.849, 6.714, 23.19], [3.849, 9.521, 23.131], [7.348, 9.523, 23.139], [7.351, 1.464, 23.189], [3.85, 4.271, 23.136], [5.513, 0.679, 17.379], [7.5, 3.144, 19.31], [3.841, 5.709, 19.438], [9.09, 4.318, 21.183], [2.105, 0.668, 17.451], [9.098, 7.039, 21.375], [9.099, 0.317, 22.761], [5.598, 9.566, 21.177], [5.526, 6.006, 17.591], [0.27, 5.747, 19.076], [5.572, 9.895, 19.085], [10.042, 9.18, 15.1], [2.1, 5.566, 22.763], [9.765, 3.66, 17.224], [2.258, 5.97, 17.532], [9.089, 9.566, 21.177], [0.374, 0.476, 19.283], [7.348, 4.274, 23.144], [5.599, 4.318, 21.182], [5.601, 0.316, 22.763], [2.158, 8.443, 17.546], [5.566, 4.544, 19.079], [3.869, 8.436, 19.535], [3.849, 1.462, 23.189], [0.35, 2.902, 21.663], [0.453, 1.915, 17.719], [2.089, 4.552, 19.064], [2.097, 4.313, 21.181], [9.114, 0.903, 17.527], [3.852, 8.151, 21.66], [2.1, 1.787, 21.371], [5.6, 7.039, 21.378], [2.097, 9.562, 21.176], [3.84, 7.124, 18.005], [9.078, 4.523, 19.102], [0.347, 9.521, 23.129], [0.35, 6.714, 23.189], [2.147, 3.219, 17.603], [0.344, 8.44, 19.45], [0.35, 8.151, 21.659], [3.839, 0.48, 19.283], [7.35, 2.907, 21.666], [9.124, 9.919, 19.068], [7.351, 6.715, 23.191], [3.85, 2.902, 21.663], [0.301, 3.186, 19.511], [7.177, 1.851, 17.622], [0.351, 1.462, 23.188], [9.098, 5.568, 22.766], [5.602, 1.789, 21.377], [8.566, 5.682, 17.364], [7.227, 7.09, 17.964], [5.601, 5.567, 22.767], [9.1, 1.79, 21.375], [0.348, 4.272, 23.134], [7.329, 7.544, 15.848], [3.814, 1.929, 17.757], [3.829, 3.184, 19.525], [2.1, 7.036, 21.373], [3.678, 1.866, 15.561], [7.349, 8.156, 21.663], [9.085, 8.496, 17.513], [7.433, 9.548, 12.66], [4.17, 6.796, 12.907], [8.812, 4.387, 14.879], [7.308, 0.416, 19.225], [7.857, 4.64, 13.003], [3.369, 8.181, 13.795], [8.495, 8.935, 15.861], [0.628, 1.909, 15.603], [7.108, 9.976, 15.442], [1.874, 5.592, 13.356], [5.557, 8.514, 17.543], [2.135, 1.526, 14.928], [9.204, 2.097, 14.545], [5.503, 3.201, 17.603], [4.415, 8.463, 15.106], [5.95, 8.687, 15.798], [5.703, 1.339, 14.736]]}, "run_times": ["melt and quench of 2 cells with the learned potential PET-MAD, 64 runs (162 atoms): 1,917 to 4,628 s each on 4 vCPUs (AMD EPYC, Intel Xeon).", "r²SCAN relaxation, 128 runs (162 atoms): 103 to 1,247 s each on 16 vCPUs (AMD EPYC, Intel Xeon).", "HSE06 single point, 4 runs (162 atoms): 404 to 486 s each on 16 vCPUs (AMD EPYC)."]}